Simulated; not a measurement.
{"formula": "La2Ge2Se", "space_group": "R-3m", "property": "optical response and colour of a metal", "method": {"name": "r²SCAN+rVV10", "program": "dft", "known_error": "In our tests on 21 metals, its reflectance near 633 nm missed the measured one by 4 percentage points in the median, but by 19 to 28 in copper, TiN and AuAl₂, and in an earlier test by 38 in VN."}, "notes": ["The spectrum is that of independent particles, without local fields or spin–orbit coupling. The free electrons' damping isn't calculated, but taken as 0.1 eV. The transitions between bands are smeared by 0.1 eV, and their lifetimes, which would smooth peaks and dips, are left out.", "A reflectance is a flat surface's at normal incidence, and the colour is that of its mirror reflection in daylight. They and ε are means over polarisations. The film is free-standing and has that mean ε, and the sunlight is AM1.5G. The sphere is far smaller than the wavelength, and a value for a range is a mean over photon energy.", "r²SCAN+rVV10 misplaces the f levels of La, so the transitions from or to them are unreliable.", "The lowest plasmon is taken as the first energy at which ε₁ rises through zero with an ε₂ under 2, or under 5 if that zero is sharp. The strongest peak of energy loss can lie far higher. Over 8 eV ε₁ often grazes zero, so the plasmon can be many eV wide, and another zero could have counted. Its energy hasn't been tested against measurement."], "values": {"unscreened_plasma_energy_of_free_electrons_eV": 3.75, "least_unscreened_plasma_energy_over_polarisations_eV": 1.88, "polarisation_of_plasmon_and_onset": "across c", "lowest_plasmon_eV": 13.28, "interband_onset_eV": null, "reflectance_percent": {"450 nm": 36, "550 nm": 46, "633 nm": 62, "650 nm": 62}, "permittivity_at_633_nm": {"ε1": -7.6, "ε2": 14}, "interband_ε2": {"0.5 eV": 35, "0.75 eV": 35, "1 eV": 25, "1.25 eV": 23, "1.5 eV": 23, "2 eV": 12, "3 eV": 8.3, "5 eV": 11}, "plasmonic_quality_−ε1/ε2_at_633_nm": 0.54, "colour_CIELAB": {"L*": 75, "a*": 7, "b*": 15, "C*": 16}, "sunlight_absorbed_by_an_opaque_piece_percent": 45, "daylight_through_a_10_nm_film_percent": 41, "width_of_hyperbolic_range_eV": 0.0, "absorption_of_a_small_sphere_in_water_um2_per_um3": {"400 to 700 nm": 23, "700 to 1350 nm": 5.1}, "mean_interband_ε2_from_800_to_2500_nm": 28}, "structure": {"cell": {"a": 4.339, "c": 23.641}, "sites": [["La", "6c", 0, 0, 0.4123], ["Ge", "6c", 0, 0, 0.1725], ["Se", "3a", 0, 0, 0]], "relaxed_in": "r²SCAN+rVV10", "starting_structure": "a calculated one from the Alexandria database"}, "ground_state": {"method": "r²SCAN+rVV10", "program": "dft", "energy_above_hull_meV_per_atom": 7, "magnetic_order": "none"}, "notes_on_the_results": {"notes": ["The free electrons' plasma energy is 3.75 eV (4.4 across c and 1.9 along c). The plasmon is given for light polarised across c, where the crystal conducts best. That polarisation's ε₁ first rises through zero at 2.74 eV, but with an ε₂ of 8.0 that is too damped to count as a plasmon. The lowest zero that is sharp, or has little loss, is the plasmon at 13.28 eV.", "Up to 8 eV, the mean ε₂ of the transitions between bands has a local peak of 12 at 4.9 eV. For light polarised across c, the ε₂ of the transitions between bands is already over 1 at 0.3 eV, the lowest energy that is looked at, so no onset is given. A clear window, in which it stays under 1 just above the plasmon, is looked for only where the plasmon lies under 5 eV.", "At 633 nm, by axis, ε is −9.8 + 13i across c and −3.2 + 16i along c. Depending on the polarisation, it reflects 66% across c and 54% along c, a contrast of 11 points by the unrounded values.", "The absorption of a small sphere of it in water has no strong, clear peak between 0.5 and 5 eV. The sphere's plasmon needs ε₁ near −3.5 and a small ε₂.", "From 0.37 eV to 1.84 eV, ε₁ is negative for one polarisation and positive for another, and that is the widest of several such stretches. But to count as hyperbolic it has to be larger in size than ε₂ in both, and no such range is 0.05 eV wide. Within that stretch it comes nearest at 0.44 eV, where ε is −55 + 70i across c and 7.4 + 9.1i along c."]}, "run_times": {"this_property": ["r²SCAN+rVV10 single point with independent-particle optics (5 atoms, 500 k-points, 95 bands, k·p interpolation between the k-points): 43 s on 4 vCPUs (AMD EPYC)."]}}